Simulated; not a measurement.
{"formula": "Mg2Pd5Te", "space_group": "Pbam", "property": "electric field gradients and quadrupole couplings", "method": {"name": "r²SCAN", "program": "our DFT code", "known_error": "In our tests on 74 crystals, 83 quadrupole couplings of various elements lay typically 10% from the measured ones, and within 25% four times in five, though small ones can be far off."}, "notes": ["The gradients are for atoms at rest. Vzz is the tensor's principal value of largest size. A coupling is the size of eQVzz/h, for the isotope's tabulated quadrupole moment Q (Stone, IAEA, INDC(NDS)-0833, 2021). A site's number counts its element's sites in the structure's order.", "Spin–orbit coupling is left out, which can move the gradients at and beside Te. In our tests it moved some heavy elements' by next to nothing, and Bi's in Bi₂Se₃ by over half."], "caution": "Some of these results are doubtful; see the notes after them.", "values": {"sites": {"Mg": {"Vzz_1e21_V_per_m2": -0.7, "asymmetry": 0.73, "Vzz_axis": "at 39° to its shortest bond (to Pd)", "isotope": "25Mg", "quadrupole_coupling_size_MHz": 3.38, "highest_NQR_line_MHz": 0.933}, "Pd1": {"Vzz_1e21_V_per_m2": 6.07, "asymmetry": 0.55, "isotope": "105Pd", "quadrupole_coupling_size_MHz": 96.9, "highest_NQR_line_MHz": 27.6}, "Pd2": {"Vzz_1e21_V_per_m2": 3.24, "asymmetry": 0.36, "isotope": "105Pd", "quadrupole_coupling_size_MHz": 51.6, "highest_NQR_line_MHz": 15.1}, "Pd3": {"Vzz_1e21_V_per_m2": -3.05, "asymmetry": 0.86, "isotope": "105Pd", "quadrupole_coupling_size_MHz": 48.7, "highest_NQR_line_MHz": 13.2}, "Te": {"Vzz_1e21_V_per_m2": 8.48, "asymmetry": 0.45}}}, "structure": {"cell": {"a": 5.631, "b": 11.002, "c": 4.186}, "sites": [["Mg", "4g", 0.1789, 0.1435, 0], ["Pd", "2b", 0, 0, 0.5], ["Pd", "4g", 0.208, 0.386, 0], ["Pd", "4h", 0.0625, 0.746, 0.5], ["Te", "2d", 0, 0.5, 0.5]], "relaxed_in": "r²SCAN", "starting_structure": "a calculated one from the Alexandria database"}, "ground_state": {"method": "r²SCAN", "program": "our DFT code", "energy_above_hull_meV_per_atom": 16, "magnetic_order": "none"}, "notes_on_the_results": {"notes": ["The gradient at Pd1, Pd2 and Pd3 is what is left of large parts that cancel. In our repeats of gradients over 0.3 × 10²¹ V/m² that passed our other checks, our DFT code's and VASP's sizes differed by over a quarter at 3 of 36 sites of Pd and 12 of 55 of Pt.", "At Pd1, Pd2, Pd3 and Te, a coarser mesh of k-points may change the gradient by up to a quarter, or by 0.04 × 10²¹ V/m² where it is small.", "Where the asymmetry is near 1, Vzz's sign and axis say little."]}, "run_times": {"this_property": ["Our DFT code, r²SCAN single point with electric field gradients, 2 runs (16 atoms): 21 s (378 k-points) and 35 s (704 k-points) on 16 vCPUs (AMD EPYC)."]}}